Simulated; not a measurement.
{"formula": "BaSbO2Cl", "space_group": "Cmcm", "property": "point defect", "of": {"defect": "La on Ba's site"}, "method": {"name": "r²SCAN supercell at one k-point, searched from several starting structures in PBEsol, relaxed in VASP, given its energies by single points in our DFT code, corrected for its size, and set against HSE06's band edges", "program": "VASP 6.6.1 for the supercells' structures, with our DFT code for their energies, our DFT code for the band edges and the permittivity, and pydefect 0.10.1 for the correction", "known_error": "Twenty donors' levels were 0.15 eV from measured ones on average, but the seven deeper than 0.1 eV were 0.4 off and the worst 1.4; formation energies were 0.5 eV off for Schottky and Frenkel pairs, nearly all in halides, and a like calculation of neutral oxygen vacancies was 0.8 eV off. All those tests but the oxygen vacancies' had VASP's energies for the supercells, and not our DFT code's. The cells weren't relaxed again in our DFT code, which would usually change the energies only slightly."}, "notes": ["Charges from +1 to −1 were calculated, in a supercell of 60 atoms whose images lie 11.1 Å apart. There, at one mean-value k-point, away from Γ, VASP relaxed eleven defect structures with PBEsol, and then, with r²SCAN, the best at each charge that the defect held. A relaxation stops, often at its first step in the second functional, once it is predicted to gain under 4 meV more in the first or 8 meV in the second, and that gain is counted. One that runs out of steps may have up to 50 meV left. The size correction (after Kumagai and Oba) uses a static permittivity of 9.1 to 12.3 by axis.", "The remaining notes are on the crystal's structure and ground state.", "The gap in r²SCAN is typically 20 to 30% too narrow, by our tests."], "caution": "Some of these results are doubtful; see the notes after them.", "values": {"host_band_gap_eV": 3.98, "stable_charges": [1, 0], "further_charges_may_be_stable": true, "transition_levels": [{"charges": "+1/0", "above_valence_band_eV": null, "below_conduction_band_eV": null}], "formation_energy_with_fermi_level_at_valence_band_top_eV": {"+1": -1.32, "0": null}, "formation_energy_with_fermi_level_in_mid_gap_eV": 0.67, "growth_for_these_energies": {"favours_the_defect": "most", "chemical_potentials_from_elements_at_0_K_eV": {"La": -5.93, "Ba": -4.57}, "in_equilibrium_with": ["elemental Sb", "solid BaCl₂ from the Materials Project", "solid La₃Sb₅O₁₂ from the Materials Project"]}, "unpaired_electrons": {"+1": 0, "0": 1}}, "structure": {"cell": {"a": 5.88, "b": 12.924, "c": 5.544}, "sites": [["Ba", "4c", 0, 0.1278, 0.25], ["Sb", "4c", 0, 0.4311, 0.25], ["O", "8e", 0.2837, 0, 0], ["Cl", "4c", 0, 0.7518, 0.25]], "relaxed_in": "r²SCAN", "starting_structure": "a measured one from the Crystallography Open Database"}, "ground_state": {"method": "r²SCAN", "program": "our DFT code", "energy_above_hull_meV_per_atom": 0, "magnetic_order": "none"}, "notes_on_the_results": {"notes": ["Aligned by the mean electrostatic potential, HSE06's valence-band top lies 0.44 eV below r²SCAN's, and its conduction-band bottom 0.23 eV above r²SCAN's, whose gap is 3.31 eV with the supercell's settings. These values leave out spin–orbit coupling, which narrows the ground state's gap by 0.02 eV. Unless it is said below, a deep level stays put while those edges move, so its depth changes by that edge's shift.", "The formation energies and levels are from single points in our DFT code with r²SCAN, at the same k-point, on the structures that VASP relaxed: the perfect cell's and the defect's at charges of +1, 0 and −1, and also as the trapped electron distorts it. The elements' energies are our DFT code's too, as the chemical potentials are. The structures, the spins, the orbitals that decide which states count and the relaxation that follows a capture are VASP's. So are r²SCAN's own gap and band edges above.", "The charges' crossing (+1/−1) lies 3.23 eV above the valence-band top.", "At a charge of +1, it has 4 O at 2.45 Å and 4 Cl at 3.05 to 3.25 Å, where Ba had 4 O at 2.73 Å and 4 Cl at 3.18 to 3.35 Å. At a charge of −1, it has 4 O at 2.23 to 2.59 Å and 4 Cl at 3.26 to 3.38 Å, where Ba had 4 O at 2.73 Å and 4 Cl at 3.18 to 3.35 Å. At a charge of 0 the defect has the localised electron. 100% of its orbital is on one La. The La's 4 bonds to O, of 2.45 Å, lengthen by 0.20 Å, and its 4 bonds to Cl, of 3.05 to 3.25 Å, lengthen by between 0.10 and 0.13 Å.", "The following capture's numbers are only for information, and aren't settled, since the energy of one of its two charges isn't. At a charge of 0 the defect can capture a hole from the valence-band top, which frees 2.96 eV. The atoms then move, by 3.4 amu^½ Å in mass-weighted distance, and give 1.06 eV to phonons, so the emission peaks at 1.91 eV. Of that relaxation, 0.30 eV is the correction for the cell's size, mostly for the ions' polarisation beyond it. The motion and its forces are only those within the cell. By the forces that set off that motion, the phonons' mean energy is 42 meV, and so the Huang–Rhys factor is 25. That makes the band 0.49 eV wide at half its height in the cold, and 0.61 eV at 300 K. The two states' parabolas cross 0.86 eV up, which is the classical barrier to capture without light. Any error in HSE06's gap passes into these energies.", "Where La has a partly filled d or f shell, its levels are less sure, since r²SCAN misplaces such a shell. At a charge of −1 the extra electrons spread widely from each of the search's usual starting structures that settled in PBEsol, whose conduction band lies too low. So four distorted starting structures were relaxed again at a k-point where that band lies 0.37 eV higher. The lowest structure that kept those electrons localised was relaxed in r²SCAN at the usual k-point, and kept them there too.", "At a charge of 0 the electron settles on La, whose empty 4f levels r²SCAN puts too low, so that charge's energy and levels aren't settled. Whether a charge more negative than 0 is stable isn't known, since that turns on an energy that this method can't give.", "These numbers aren't settled, and are only for information. With the Fermi level at the valence-band top, the formation energy came out at 1.65 eV at a charge of 0 and 5.15 eV at −1. A localised carrier's energy is from an orbital of the distorted cell without it, and moves with its band edge from r²SCAN to HSE06. Counted from the valence-band top, the runs put the level (+1/0) at 2.96 eV and the level (0/−1) at 3.50 eV.", "Cl₂ and O₂ are taken as no richer than at 1000 K and 1 bar, and all else is at 0 K. With the Fermi level less than 1.32 eV above the valence-band top its energy is below zero, so it would form until it had pushed the Fermi level back.", "Only the nearest neighbours are listed, so longer bonds may be left out. HSE06 often makes so wide a gap too narrow, by a few tenths of an eV or, in the widest, by over 2 eV, so levels may lie further from one edge or both than is given, and one just inside the true gap may be missed. The edges' error also passes into the formation energies of charged states, and of those with a shallow or localised carrier.", "Since r²SCAN puts La's 4f levels too low, the charge of 0 may not be stable at all."]}, "run_times": {"this_property": ["Our DFT code, r²SCAN single point (10 atoms, 48 k-points): 7 s on 4 vCPUs (AMD EPYC).", "Our DFT code, HSE06 single point with band energies (10 atoms, 36 k-points, bands at 3 k-points): 43 s on 16 vCPUs (AMD EPYC).", "Our DFT code, r²SCAN single point with band energies (10 atoms, 90 k-points, bands at 4 k-points): 10 s on 4 vCPUs (AMD EPYC).", "Our DFT code, r²SCAN DFPT Γ-point phonons, permittivity and Born charges with their ground state (10 atoms, 48 k-points, further k-points of its own for the field's response): 26 s on 16 vCPUs (AMD EPYC).", "pydefect, finite-size charge corrections, 20 runs: 2 to 4 s each on 4 vCPUs, summing to 59 s.", "Our DFT code, r²SCAN single point, 5 runs (60 atoms, 1 k-point): from 57 s (charged cell) to 1.9 min (spin-polarised) on 4 vCPUs (Intel Xeon), summing to 6.2 min.", "Our DFT code, r²SCAN single point with band energies (10 atoms, 90 k-points, bands at 16 k-points): 23 s on 4 vCPUs (Intel Xeon).", "Its runs, timed or not, include those on the perfect crystal, and any on an element, but not those behind its hull of competing phases."]}}